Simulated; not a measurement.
{"formula": "Ca3LaRh2", "space_group": "C2/m", "property": "Bader charges", "method": {"name": "r²SCAN, with Bader's analysis of the density", "program": "our DFT code", "known_error": "In our tests on over 100 crystals, our DFT code's and VASP's mean charges of an element differed by 0.01 e in the median, and by about 0.3 e at most, in perchlorates, where our DFT code's match a calculation with all the electrons."}, "notes": ["Sites are numbered by element in the order of the structure's list, and are given only where an element's atoms differ by 0.05 e or more.", "A Bader charge is not an oxidation state: in a salt it's usually smaller, and in an alloy it also counts how the atoms share the space.", "Our own script averages the atoms' charges, and gives any maximum of the density on a bond between two like atoms of a non-metal or metalloid to those atoms.", "Electrons between the atoms, as in an electride, count as an atom's unless the density has a maximum there."], "structure": {"cell": {"a": 17.173, "b": 4.189, "c": 9.719, "beta": 112.87}, "sites": [["Ca", "4i", 0.0355, 0, 0.1914], ["Ca", "4i", 0.3215, 0, 0.6072], ["Ca", "4i", 0.3366, 0, 0.9945], ["La", "4i", 0.1194, 0, 0.6488], ["Rh", "4i", 0.2396, 0, 0.2504], ["Rh", "4i", 0.4914, 0, 0.3546]], "relaxed_in": "r²SCAN", "starting_structure": "a calculated one from the Alexandria database"}, "values": {"mean_charges_e": {"Ca": 1.15, "La": 1.16, "Rh": -2.3}, "charges_of_unlike_sites_e": {"Ca1": 1.05, "Ca2": 1.16, "Ca3": 1.23, "Rh1": -2.58, "Rh2": -2.02}, "mean_basin_volumes_Å3": {"Ca": 17.7, "La": 25.7, "Rh": 41.2}}, "ground_state": {"method": "r²SCAN", "program": "our DFT code", "energy_above_hull_meV_per_atom": 87, "magnetic_order": "none"}, "run_times": {"this_property": ["Our DFT code, r²SCAN single point with Bader charges (12 atoms, 300 k-points): 13 s on 16 vCPUs (AMD EPYC)."]}}